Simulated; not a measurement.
{"formula": "MnAs", "space_group": "P6_3/mmc", "property": "relaxed structure and ground state", "method": {"name": "AM05", "program": "VASP 6.6.1", "in_general": "The crystal is relaxed with density functional theory in VASP, a plane-wave PAW code, using AM05, a GGA functional, with spin. DFT starts from a learned potential's guess (PET-MAD or PET-OMat) where that lies near the starting structure, and from the starting structure too where the guess goes far. A few collinear magnetic orders are tried wherever a moment survives, and the relaxation keeps the starting symmetry unless such an order lowers it. All this is at 0 K, for perfectly ordered crystals, without zero-point energy, spin–orbit coupling, a Hubbard U or long-range dispersion forces. VASP gives the energies, forces and stresses, and our own optimiser moves the atoms and the cell, with the stress corrected for the finite cutoff.", "caveats": ["It is sometimes given in P6₃mc, a subgroup of this structure's P6₃/mmc."]}, "caution": "Some of these results are doubtful; see the notes after them.", "structure": {"cell": {"a": 3.568, "c": 5.294}, "sites": [["Mn", "2a", 0, 0, 0], ["As", "2c", "1/3", "2/3", 0.25]], "relaxed_in": "AM05", "starting_structure": "a measured one from the Crystallography Open Database", "before_relaxation": {"space_group": "P6_3/mmc", "cell": {"a": 3.71, "c": 5.691}, "sites": [["Mn", "2a", 0, 0, 0], ["As", "2c", "1/3", "2/3", 0.25]]}}, "values": {"volume_Å3_per_atom": 14.59, "density_g_per_cm3": 7.39, "formation_energy_eV_per_atom": -0.221, "band_gap_eV": 0.0, "magnetic_order": "antiferromagnetic", "net_spin_moment_μB_per_formula_unit": 0.0, "largest_atomic_spin_moment_μB": 2.32}, "measured": ["Measured at an unlisted temperature: a = 3.710 Å and c = 5.691 Å (Wyckoff, Crystal Structures, volume 1, 1963; COD 9008898). That cell is probably in the old kX units, and so may be 0.2% too short. The relaxed volume is 14.0% smaller."], "notes_on_the_results": {"notes": ["Relaxed MnAs: space group P6_3/mmc, 4 atoms in the primitive cell, 14.59 Å³ per atom, 7.39 g/cm³", "Neighbours: Mn has 6 As at 2.45 Å and 2 Mn at 2.65 Å [MnAs₆ octahedron, angles 86 to 94°]. As has 6 Mn at 2.45 Å.", "Formation energy: −0.221 eV per atom, from fcc Mn (space group Fm-3m, not its usual form) and grey As (space group R-3m).", "Magnetism: antiferromagnetic, with no net moment. Spins are opposed in half of the Mn–Mn pairs at 2.65 Å and in none at 3.57 Å. The spins form (001) layers 2.6 Å apart, two up and two down. The moments within atomic spheres, whose radii are about 0.4 of each atom's shortest bond and so grow with it, are Mn ±2.32; As ±0.07 and 0.00 μB.", "This is the lowest state found from 20 collinear starts. On the structure relaxed from parallel spins, rougher runs with fewer k-points give the states these energies in meV per Mn, by the share of Mn–Mn pairs that are opposed: this order (half at 2.67 Å, none at 3.56 Å and none at 6.16 Å), −5.6; parallel, 0; none at 2.67 Å, 1/3 at 3.56 Å and 2/3 at 6.16 Å, +0.6; all at 2.67 Å, none at 3.56 Å and none at 6.16 Å, +37. With each relaxed and with the full k-points, this state lies 6.4 meV per Mn below parallel spins. The list leaves out further states, from +38 up.", "This order shifts atoms by up to 0.01 Å, which is averaged out in the structure above.", "Band gap (AM05): none, so it is a metal. The density of states at the Fermi level, averaged over about 0.1 eV, is 0.71 per eV per atom."]}, "run_times": {"this_calculation": ["The learned potential PET-OMat, first guess at the structure, which DFT may not use (4 atoms): 8 s on 4 vCPUs (Intel Xeon).", "VASP, AM05 single point, 24 runs: from 11 s (4 atoms, 486 k-points, light settings) to 2.4 min (8 atoms, 300 k-points, spin-polarised, light settings) on 16 vCPUs, summing to 24 min.", "VASP, AM05 single point, 3 runs (16 atoms, 216 k-points, spin-polarised, light settings): 2.5 to 2.9 min each on 32 vCPUs, summing to 8.3 min.", "The learned potential PET-OMat, finite-difference Hessian to precondition DFT's relaxation, 5 runs: from 8 s to 11 s (both of those: 4 atoms) on 4 vCPUs, summing to 44 s.", "VASP, AM05 relaxation, 5 runs (spin-polarised): from 79 s (4 atoms, 486 k-points, 4 steps) to 2.9 min (8 atoms, 243 k-points, 3 steps) on 16 vCPUs, summing to 11 min.", "VASP, AM05 single point with band energies (8 atoms, 1,125 k-points, bands at 101 k-points, spin-polarised): 5.2 min on 16 vCPUs (AMD EPYC).", "Together these used 15 vCPU-hours."]}}